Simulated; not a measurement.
{"formula": "Bi2O2Se", "space_group": "I4/mmm", "property": "shifts of the vibrations at Γ with pressure", "method": {"name": "harmonic modes at Γ, from force constants by perturbation theory in r²SCAN, in cells with 2% less and more volume, with the shape and atoms relaxed", "program": "The DFT code, with our own scripts for the modes and their slopes", "known_error": "In our tests on 14 insulators without moments, half of 62 measured slopes, all under 10 cm⁻¹ per GPa, were met within 0.4, and nine in ten within 1.1."}, "notes": ["A Grüneisen parameter is −d ln ν/d ln V, and a slope is that times the frequency over the bulk modulus, both at zero pressure and 0 K.", "Under 50 cm⁻¹ neither a Grüneisen parameter nor a slope counts as a value, since a small error in the forces can change them much.", "In our tests, two codes' Grüneisen parameters differed by up to 0.15 for lines above 170 cm⁻¹, and mostly by up to 0.4 for those from 90 to 150, and none under 90 was compared. For a line near 90 cm⁻¹ that pressure softens fast, they were −5.9 and −4.4.", "Polar modes are taken at their transverse frequencies.", "The vibrations are calculated without spin–orbit coupling, which can shift them with such heavy atoms.", "The remaining notes are on the crystal's structure and ground state.", "Without spin–orbit coupling, the gap in r²SCAN of a compound of Pb, Bi or Po can be far wider than the real one, as it is in PbTe and Bi₂Te₃.", "With spin–orbit coupling a gap in r²SCAN is usually too narrow, so it needn't be nearer the real one than the gap without."], "caution": "Some of these results are doubtful; see the notes after them.", "structure": {"cell": {"a": 3.893, "c": 12.287}, "sites": [["Bi", "4e", 0, 0, 0.3524], ["O", "4d", 0, 0.5, 0.25], ["Se", "2a", 0, 0, 0]], "relaxed_in": "r²SCAN", "starting_structure": "a calculated one from the Materials Project"}, "values": {"highest_mode_slope_cm-1_per_GPa": 6.0, "highest_mode_gruneisen_parameter": 1.17, "least_gruneisen_parameter_of_modes_from_50_cm-1": 0.76, "modes": [{"frequency_cm-1": 16, "symmetry": "Eu", "allowed_in": "infrared", "gruneisen_parameter": null, "slope_cm-1_per_GPa": null, "kinetic_energy_and_motion": "Se 79%, Bi 19%"}, {"frequency_cm-1": 44, "symmetry": "A2u", "allowed_in": "infrared", "gruneisen_parameter": null, "slope_cm-1_per_GPa": null, "kinetic_energy_and_motion": "Se 79%, Bi 18%"}, {"frequency_cm-1": 64, "symmetry": "Eg", "allowed_in": "Raman", "gruneisen_parameter": 2.2, "slope_cm-1_per_GPa": 1.6, "kinetic_energy_and_motion": "Bi 100%"}, {"frequency_cm-1": 166, "symmetry": "A1g", "allowed_in": "Raman", "gruneisen_parameter": 1.0, "slope_cm-1_per_GPa": 1.9, "kinetic_energy_and_motion": "Bi 100%"}, {"frequency_cm-1": 258, "symmetry": "Eu", "allowed_in": "infrared", "gruneisen_parameter": 1.78, "slope_cm-1_per_GPa": 5.4, "kinetic_energy_and_motion": "O 91%; stretches Bi–O"}, {"frequency_cm-1": 364, "symmetry": "B1g", "allowed_in": "Raman", "gruneisen_parameter": 0.97, "slope_cm-1_per_GPa": 4.1, "kinetic_energy_and_motion": "O 100%; stretches Bi–O"}, {"frequency_cm-1": 387, "symmetry": "A2u", "allowed_in": "infrared", "gruneisen_parameter": 0.76, "slope_cm-1_per_GPa": 3.5, "kinetic_energy_and_motion": "O 92%; stretches Bi–O"}, {"frequency_cm-1": 433, "symmetry": "Eg", "allowed_in": "Raman", "gruneisen_parameter": 1.17, "slope_cm-1_per_GPa": 6.0, "kinetic_energy_and_motion": "O 100%; stretches Bi–O"}], "bulk_modulus_GPa": 85, "percent_change_of_axes_for_1_percent_of_volume": {"a": 0.26, "c": 0.48}}, "ground_state": {"method": "r²SCAN", "program": "dft", "energy_above_hull_meV_per_atom": 0, "magnetic_order": "none"}, "notes_on_the_results": {"notes": ["The line at 16 cm⁻¹ would turn imaginary within the range of volume, so its slope holds only close to the relaxed crystal.", "The lowest frequency is too near zero to tell whether the crystal would distort, since for such a vibration a real one under 20 cm⁻¹ can't be told from an imaginary one.", "A separate calculation of its harmonic spectrum, by frozen waves, found no imaginary mode at its own wavevectors."]}, "run_times": {"this_property": ["r²SCAN relaxation in a fixed cell, 5 runs (5 atoms, 400 k-points): from 11 s (1 step) to 24 s (3 steps) on 4 vCPUs, summing to 90 s.", "r²SCAN DFPT Γ-point phonons with their ground state, 3 runs (5 atoms, 147 k-points): 28 to 30 s each on 4 vCPUs (AMD EPYC), summing to 87 s.", "Together these used 12 vCPU-minutes."]}}